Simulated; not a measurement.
{"formula": "TiCo5Al4", "space_group": "P4/mmm", "property": "relaxed structure and formation energy", "method": {"name": "r²SCAN", "program": "dft", "known_error": "On magnetic metals in our tests, it missed measured formation enthalpies by 0.08 eV per atom and volumes by 2% on average. Its competing phases and elements may have used any of our builds. Put on one zero, their energies agreed within 0.13 meV per atom in nine of ten, but about one magnetic run in fifty ended in another state."}, "notes": ["A learned potential took the relaxation's first steps, and DFT finished it. No distortion of lower symmetry was looked for, except any that an order of spins or orbitals brings, so the crystal may be unstable against one.", "The hull is built from a list of measured and predicted phases of these elements, in the same method. Most of those were relaxed by a learned potential and then loosely by DFT, which in a few left the potential's cell as it was.", "In our tests the cohesive energies of 22 transition metals missed by 0.4 eV per atom on average, and a compound carries its elements' errors in proportion.", "The states at the Fermi level are averaged over about 0.1 eV.", "A label such as Co1 counts that element's sites, in the structure's order.", "The formation energy is relative to ω-Ti (lower in r²SCAN than its usual form), ferromagnetic fcc Co (lower in r²SCAN than its usual form) and fcc Al.", "Our list of phases has no other structure of this formula, so none was compared.", "r²SCAN puts the magnetic metals Cr, Fe and Co too low in energy beside many of their compounds, so one that has been made can seem unstable, most of all where that element is among its competing phases. In our tests, the formation energies of CoSb, Co₂P, Zr₂Co, HfCo₂, FeGe, FeSi and Cr₃Si lay about 0.1 to 0.2 eV per atom above measured ones, but those of Pt's alloys with Cr or Fe (CrPt₃, FePt, FePt₃ and Fe₃Pt) lay about as far below.", "r²SCAN can give a metal moments that are too large, or that the real one lacks, and can choose the wrong order."], "caution": "Some of these results are doubtful; see the notes after them.", "structure": {"cell": {"a": 2.859, "c": 14.413}, "sites": [["Ti", "1a", 0, 0, 0], ["Co", "1d", 0.5, 0.5, 0.5], ["Co", "2h", 0.5, 0.5, 0.1034], ["Co", "2h", 0.5, 0.5, 0.3042], ["Al", "2g", 0, 0, 0.2064], ["Al", "2g", 0, 0, 0.4023]], "relaxed_in": "r²SCAN", "before_relaxation": {"source": "a calculated one from the Alexandria database", "space_group": "P4/mmm", "cell": {"a": 2.901, "c": 14.202}, "sites": [["Ti", "1a", 0, 0, 0], ["Co", "1d", 0.5, 0.5, 0.5], ["Co", "2h", 0.5, 0.5, 0.1004], ["Co", "2h", 0.5, 0.5, 0.3016], ["Al", "2g", 0, 0, 0.2038], ["Al", "2g", 0, 0, 0.4011]]}}, "values": {"formation_energy_eV_per_atom": -0.513, "energy_above_hull_meV_per_atom": 51, "cohesive_energy_eV_per_atom": 4.78, "band_gap_eV": 0.0, "states_at_fermi_level_per_eV_per_atom": 0.25, "unenhanced_sommerfeld_coefficient_mJ_per_K2_per_mol_of_atoms": 0.59, "density_g_per_cm3": 6.35, "volume_Å3_per_atom": 11.78, "magnetic_order": "antiferromagnetic", "kind_of_order_is_decided_in_this_method": true, "net_moment_μB_per_formula_unit": 0.0, "dimensions_of_bonding": 3, "is_polar": false, "nearest_neighbours_Å": {"Co–Al": 2.46, "Ti–Co": 2.51}, "neighbours": {"Ti": "8 Co at 2.51 Å, 4 Ti at 2.86 Å and 2 Al at 2.98 Å", "Co1": "8 Al at 2.46 Å and 6 Co (2 at 2.82 and 4 at 2.86 Å)", "Co2": "4 Al at 2.51 Å, 4 Ti at 2.51 Å and 6 Co (4 at 2.86, 1 at 2.90 and 1 at 2.98 Å)", "Co3": "8 Al (4 at 2.46 and 4 at 2.47 Å) and 6 Co (1 at 2.82, 4 at 2.86 and 1 at 2.90 Å)", "Al1": "8 Co (4 at 2.46 and 4 at 2.51 Å), 5 Al (1 at 2.82 and 4 at 2.86 Å) and 1 Ti at 2.98 Å", "Al2": "8 Co (4 at 2.46 and 4 at 2.47 Å) and 6 Al (2 at 2.82 and 4 at 2.86 Å)"}, "lowest_mixture_of_other_formulas": [{"formula": "CoAl", "space_group": "Pm-3m", "share_of_atoms": 0.6, "formation_energy_eV_per_atom": -0.537, "structure_is_from": "the Materials Project"}, {"formula": "Co2TiAl", "space_group": "Fm-3m", "share_of_atoms": 0.4, "formation_energy_eV_per_atom": -0.604, "structure_is_from": "the Materials Project"}], "energy_above_that_mixture_meV_per_atom": 51}, "notes_on_the_results": {"notes": ["In its magnetic order, a distortion strains the crystal by up to 1.4%, which is averaged out in the structure that is given.", "Its electrons could fill whole bands, but these overlap the next by at least 0.74 eV."]}, "run_times": {"relaxation_and_ground_state": ["The learned potential PET-OMat, first guess at the structure, which DFT may not use (10 atoms): 8 s on 4 vCPUs (AMD EPYC).", "r²SCAN single point (10 atoms, 72 k-points, spin-polarised): 85 s on 4 vCPUs (AMD EPYC).", "r²SCAN single point, 2 runs (20 atoms, 144 k-points, spin-polarised, light settings): 83 s to 1.9 min each on 16 vCPUs (AMD EPYC).", "r²SCAN relaxation, 5 runs (spin-polarised): from 20 s (10 atoms, 324 k-points, 9 steps) to 41 s (20 atoms, 392 k-points, 4 steps) on 16 vCPUs, summing to 2.5 min.", "r²SCAN single point, 16 runs (light settings): from 9 s (10 atoms, 288 k-points) to 76 s (20 atoms, 144 k-points, spin-polarised) on 4 vCPUs, summing to 7.8 min.", "r²SCAN single point, 13 runs (spin-polarised): from 6 s (10 atoms, 864 k-points) to 58 s (20 atoms, 392 k-points) on 16 vCPUs, summing to 4.9 min.", "r²SCAN single point, with its SCF unconverged (20 atoms, 144 k-points, spin-polarised, light settings): 3.1 min on 4 vCPUs (AMD EPYC).", "r²SCAN single point with band energies (20 atoms, 392 k-points, bands at 196 k-points, spin-polarised): 89 s on 16 vCPUs (Intel Xeon).", "Together these used 4.1 vCPU-hours."]}}